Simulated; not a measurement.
{"conductor": "Mo (bcc)", "boundary": "Σ19 (116)[1-10] symmetric tilt boundary", "disorientation_deg": 26.5, "guest": "Cl", "series": ["The resistance that guests add to the Σ19 (116)[1-10] symmetric tilt boundary of Mo (bcc)", "The resistance that Cl adds to conductors' grain boundaries"], "method": "Landauer transmission at zero bias between two semi-infinite perfect crystals, from plane-wave PAW DFT in our DFT code, in r²SCAN, PBEsol and LAK (the meta-GGA of Lebeda, Aschebrock and Kümmel), all on one structure. The junction's potential comes from a slab of 98 atoms, with about 15 Å or more of each crystal, k-points that span 38 Å or more, a Gaussian smearing of 0.1 eV and no search for lower electronic states. Each crystal's potential comes from a bulk run of its own. The plane waves fade out smoothly around 450 eV in r²SCAN, 390 eV in PBEsol and 570 eV in LAK. The conductance per area, G, is averaged over the electrons' energies at 300 K, with the atoms at rest, and is summed over 860 inequivalent k-points in r²SCAN, which the program refined. With G₁ and G₂ the perfect crystals' ballistic conductances, the specific resistance is 1/G − (1/G₁ + 1/G₂)/2, a formula that takes the arriving electrons' directions to be randomised. 1 fΩ m² is 10⁻¹⁵ Ω m². Those sizes and methods are of the cell with 3.27 guests per nm². The clean boundary has the same cutoffs, in its own repeat.", "structure_found_by": "The clean boundary is flat, ordered and at 0 K. 2,052 trials on interatomic potentials, ranked by the learned potential PET-MAD, proposed its forms. r²SCAN relaxed the best in a periodic bicrystal, whose boundaries are about 14 Å apart, and this is the lowest that ended soundly, or the simplest that ties with it. It was then set between two perfect crystals at r²SCAN's lattice, which were held at the offset of that bicrystal's grains, and r²SCAN relaxed the 20 Å between them again, in a slab with about 7 Å or more of each. At 1.63 guests per nm², a learned potential proposed the guest's sites, r²SCAN relaxed 7 of them, and the lowest sound one was taken. Each denser cell starts from that site in a smaller repeat, with no new search, so it needn't be the lowest form at its coverage, and whether it would form wasn't calculated. Every cell was relaxed as a bicrystal with guests at one of its two boundaries, whose grains could part and slide, and then between perfect crystals as the clean one was. The guests are an ordered array, and not a random one. The dilute guest had no moment over 0.1 μB, so no cell has spin.", "tests": "On 15 ordered grain boundaries in 11 conductors, 25 Å of each crystal in the slab changed the resistance by at most 0.5%. Relaxing a region about 10 Å thicker around each of those boundaries changed its resistance by at most 2%. As a second code, SIESTA with TBtrans repeated 200 of our smaller ordered boundaries in PBEsol, on the same structures and by the same formula. Of those, 95 had a guest, and 183 were drawn at random. It gave no result on 2 more. Our DFT code's whole resistance differed from SIESTA's by a median 1.3%, and by at most 20%. In seven null tests, in which the guest was the host's own atom in a shaken supercell, the resistance came within 1.5% of the clean boundary's, and our margin for a real change is twice that. Without the refined run, what the guests add in the main method moved by a median 0.2% of the clean boundary's resistance, and by at most 3%, in 51 cells of 19 cases. A null test at copper's coherent twin was then 3.6% off, so without that run the margin is 7% at a boundary that reflects under a tenth.", "lab_check": "We found no usable measurement of what a known amount of an impurity adds to a boundary's resistance. On elemental metals' clean boundaries this method missed its lab check, as in earlier studies, since real polycrystals resisted up to several times as much.", "the_dilute_site": {"about": "In r²SCAN, PBEsol and RPBE, on r²SCAN's structures, scaled to each method's lattice, at a fixed length and at 0 K. A negative energy favours the boundary over the guest's lowest site in the bulk. In 20 tests, twice the area moved such an energy by about 0.04 eV on average (3 to 6% of the mean size), and by 0.2 eV at most. The lab check above isn't of these energies.", "sort": "an added atom", "distance_from_the_boundary's_plane_A": 0.53, "segregation_energy_eV": {"r²SCAN": -3.2, "PBEsol": -2.92, "RPBE": -2.79}}, "by_coverage": [{"guests_per_nm2": 1.63, "guests'_spacing_along_their_rows_and_between_those_A": [8.2, 7.5], "doubts": ["Some of these results are doubtful; see the notes after them."], "results": {"r²SCAN": {"specific_resistance_fOhm_m2": 0.93, "conductance_per_fOhm_m2": 0.5744, "perfect_crystal's_ballistic_conductance_per_fOhm_m2": 1.23, "percent_of_channels_reflected": 53.4, "program's_estimate_of_the_k_sum's_error_in_the_conductance_percent": 0.8}, "PBEsol": {"specific_resistance_fOhm_m2": 0.887, "conductance_per_fOhm_m2": 0.5974, "perfect_crystal's_ballistic_conductance_per_fOhm_m2": 1.27, "percent_of_channels_reflected": 53.0, "program's_estimate_of_the_k_sum's_error_in_the_conductance_percent": 0.8}, "LAK": {"specific_resistance_fOhm_m2": 0.983, "conductance_per_fOhm_m2": 0.5485, "perfect_crystal's_ballistic_conductance_per_fOhm_m2": 1.19, "percent_of_channels_reflected": 53.9, "program's_estimate_of_the_k_sum's_error_in_the_conductance_percent": 0.7}}, "clean_boundary's_specific_resistance_fOhm_m2": {"r²SCAN": 0.851, "PBEsol": 0.82, "LAK": 0.897}, "added_resistance_fOhm_m2": {"r²SCAN": 0.079, "PBEsol": 0.067, "LAK": 0.086}, "added_as_percent_of_the_clean": {"r²SCAN": 9, "PBEsol": 8, "LAK": 10}, "agreement": "All 3 methods with a value have it raise the resistance, by 8% to 10%.", "in_r²SCAN": {"guest's_neighbours_within_1.25_times_its_shortest_bonds_A": {"Mo": [2.41, 2.48, 2.48, 2.56, 2.58, 2.6, 2.77]}, "widening_over_the_clean_boundary_A": 0.14, "grains'_slide_from_the_start_A": 0.06, "largest_change_in_a_distance_under_3.5_A_from_the_start_A": 0.03, "guest's_Bader_charge_e": -0.88}, "notes_on_the_results": {"doubts": ["In r²SCAN and PBEsol and LAK this cell or the clean one lacks the second, refined self-consistent run, so their difference is less sure."]}}, {"guests_per_nm2": 3.27, "guests'_spacing_along_their_rows_and_between_those_A": [4.5, 6.9], "doubts": ["Some of these results are doubtful; see the notes after them."], "results": {"r²SCAN": {"specific_resistance_fOhm_m2": 1.34, "conductance_per_fOhm_m2": 0.4646, "perfect_crystal's_ballistic_conductance_per_fOhm_m2": 1.24, "percent_of_channels_reflected": 62.5, "program's_estimate_of_the_k_sum's_error_in_the_conductance_percent": 0.8}, "PBEsol": {"specific_resistance_fOhm_m2": 1.26, "conductance_per_fOhm_m2": 0.4882, "perfect_crystal's_ballistic_conductance_per_fOhm_m2": 1.27, "percent_of_channels_reflected": 61.7, "program's_estimate_of_the_k_sum's_error_in_the_conductance_percent": 0.8}, "LAK": {"specific_resistance_fOhm_m2": 1.44, "conductance_per_fOhm_m2": 0.4395, "perfect_crystal's_ballistic_conductance_per_fOhm_m2": 1.19, "percent_of_channels_reflected": 63.2, "program's_estimate_of_the_k_sum's_error_in_the_conductance_percent": 0.9}}, "clean_boundary's_specific_resistance_fOhm_m2": {"r²SCAN": 0.851, "PBEsol": 0.82, "LAK": 0.897}, "added_resistance_fOhm_m2": {"r²SCAN": 0.494, "PBEsol": 0.444, "LAK": 0.542}, "added_as_percent_of_the_clean": {"r²SCAN": 58, "PBEsol": 54, "LAK": 60}, "agreement": "All 3 methods with a value have it raise the resistance, by 54% to 60%.", "in_r²SCAN": {"guest's_neighbours_within_1.25_times_its_shortest_bonds_A": {"Mo": [2.34, 2.47, 2.48, 2.48, 2.48, 2.66, 2.74]}, "widening_over_the_clean_boundary_A": 0.36, "grains'_slide_from_the_start_A": 0.48, "largest_change_in_a_distance_under_3.5_A_from_the_start_A": 0.83, "guest's_Bader_charge_e": -0.95}, "notes_on_the_results": {"doubts": ["From its start at the searched site the grains slid by 0.5 Å, and neighbours' distances changed by up to 0.8 Å. So the boundary has changed its form, and the added resistance includes that.", "In r²SCAN and PBEsol and LAK this cell or the clean one lacks the second, refined self-consistent run, so their difference is less sure."]}}], "the_boundary": {"about": "In r²SCAN, for the clean boundary in the periodic bicrystal. A bond joins atoms within 3.8 Å. An atom is disturbed if its neighbours lie, as a root mean square, over a tenth of the shortest bond from their places in either grain.", "lattice_constants_A": [3.151, 3.151, 3.151], "energy_J_m2": 2.155, "excess_volume_A3_per_A2": 0.3, "repeat's_area_A2": 30.6, "the_boundary's_plane_is": "no mirror or glide plane", "disturbed_atoms_per_nm2": 32.7, "net_bonds_missing_per_nm2": 13.1, "shortest_distances_A": {"bicrystal": {"Mo–Mo": 2.55}, "bulk": {"Mo–Mo": 2.73}}}, "structure_at_3.27_guests_per_nm2": {"guest's_place_among_the_atoms_between_counted_from_0": 22, "repeat_in_the_plane_A": [[4.4559, 0.0, 0.0], [0.0, 6.867, 0.0]], "lower_crystal": {"fills_the_heights_below_A": 4.015, "vectors_A": [[-4.4559, 0.0, 0.0], [0.0, -6.867, 0.0], [2.2279, 2.1685, 0.5111]], "atoms_A": [["Mo", 3.326, 3.532, 6.827]]}, "atoms_between_A": [["Mo", 1.098, 6.424, 4.271], ["Mo", 3.326, 1.731, 4.776], ["Mo", 1.098, 3.901, 5.292], ["Mo", 3.326, 6.07, 5.803], ["Mo", 1.098, 1.371, 6.313], ["Mo", 3.325, 3.537, 6.826], ["Mo", 1.097, 5.706, 7.341], ["Mo", 3.325, 1.007, 7.846], ["Mo", 1.097, 3.174, 8.367], ["Mo", 3.325, 5.35, 8.866], ["Mo", 1.097, 0.647, 9.383], ["Mo", 3.325, 2.821, 9.898], ["Mo", 1.097, 4.986, 10.395], ["Mo", 3.325, 0.296, 10.906], ["Mo", 1.097, 2.466, 11.451], ["Mo", 3.325, 4.652, 11.912], ["Mo", 1.096, 6.85, 12.371], ["Mo", 3.325, 2.079, 12.982], ["Mo", 1.097, 4.276, 13.417], ["Mo", 3.325, 6.489, 13.98], ["Mo", 1.097, 1.734, 14.687], ["Mo", 3.324, 3.758, 14.877], ["Cl", 1.096, 6.158, 15.027], ["Mo", 1.096, 3.864, 16.367], ["Mo", 3.324, 1.721, 16.527], ["Mo", 1.096, 6.476, 17.341], ["Mo", 3.324, 4.247, 17.769], ["Mo", 1.096, 2.055, 18.178], ["Mo", 3.324, 6.79, 18.712], ["Mo", 1.096, 4.625, 19.293], ["Mo", 3.324, 2.444, 19.743], ["Mo", 1.096, 0.289, 20.311], ["Mo", 3.324, 4.977, 20.799], ["Mo", 1.096, 2.803, 21.285], ["Mo", 3.324, 0.631, 21.797], ["Mo", 1.096, 5.336, 22.329], ["Mo", 3.324, 3.164, 22.827], ["Mo", 1.096, 1.002, 23.355], ["Mo", 3.324, 5.699, 23.857], ["Mo", 1.096, 3.522, 24.365]], "upper_crystal": {"fills_the_heights_above_A": 24.622, "vectors_A": [[4.4559, 0.0, 0.0], [0.0, 6.867, 0.0], [-2.2279, -2.1685, 0.5111]], "atoms_A": [["Mo", 3.324, 0.633, 21.811]]}}, "run_times": ["r²SCAN relaxation between two leads, in our DFT code (67 atoms): 13 s on one H200.", "r²SCAN relaxation of a bicrystal and its third vector, in our DFT code, 2 runs (108 to 109 atoms): 139 to 268 s each on 32 vCPUs (Intel Xeon).", "r²SCAN relaxation between two leads, in our DFT code, 2 runs (68 to 135 atoms): 76 to 242 s each on 32 vCPUs (AMD EPYC).", "r²SCAN transmission in our DFT code, 3 runs (97 to 195 atoms): 1,419 to 7,480 s each on 32 vCPUs (Intel Xeon).", "PBEsol transmission in our DFT code, 3 runs (97 to 195 atoms): 615 to 4,701 s each on 32 vCPUs (AMD EPYC, AMD EPYC 9755).", "LAK transmission in our DFT code, 3 runs (97 to 195 atoms): 2,414 to 10,268 s each on 32 vCPUs (Intel Xeon).", "r²SCAN relaxation of a bicrystal and its third vector, in our DFT code, 2 runs (54 to 55 atoms): 66 to 372 s each on 16 vCPUs (AMD EPYC, AMD EPYC 9755)."]}